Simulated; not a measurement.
{"formula": "YPdF5", "space_group": "P-1", "property": "large polarons", "method": {"name": "r²SCAN, by Fröhlich's model and Feynman's solution of it, from the band masses, the Born charges and the vibrations at Γ", "program": "dft", "known_error": "In our tests on six simple semiconductors and halides, the electrons' coupling lay within 20% of the value that follows from measurements in five (listed by Devreese, arXiv:cond-mat/0004497) and was half of it in CuCl (whose measured phonon we took from memory), and holes, edges of d or f bands and compounds of Pb, Bi or Po weren't tested."}, "notes": ["Masses are in electron masses, at the polar phonons' energy from each band edge, and α is the Fröhlich coupling. The model leaves out short-range forces, which can trap a carrier whatever its α.", "Here k is in the reciprocal vectors of the cell that is given.", "The remaining notes are on the crystal's structure and ground state.", "In our tests on compounds of Rh, Ir, Pd, Pt or Au with oxygen or a halogen, the gap in r²SCAN was typically 30 to 50% narrower than HSE06's, which may itself be too wide."], "structure": {"cell": {"a": 4.328, "b": 5.084, "c": 5.772, "alpha": 91.44, "beta": 99.17, "gamma": 112.69}, "sites": [["Y", "1a", 0, 0, 0], ["Pd", "1g", 0, 0.5, 0.5], ["F", "1d", 0.5, 0, 0], ["F", "2i", 0.1348, 0.3835, 0.8108], ["F", "2i", 0.1769, 0.2512, 0.3439]], "relaxed_in": "r²SCAN", "starting_structure": "a calculated one from the Alexandria database"}, "values": {"electron_frohlich_coupling": 8.92, "electron_polaron_binding_meV": null, "electron_polaron_mass_m_e": null, "hole_frohlich_coupling": null, "hole_polaron_binding_meV": null, "hole_polaron_mass_m_e": null, "mean_longitudinal_polar_phonon_meV": 41}, "ground_state": {"method": "r²SCAN", "program": "dft", "energy_above_hull_meV_per_atom": 117, "magnetic_order": "none"}, "notes_on_the_results": {"notes": ["ε∞ is 2.46 and ε₀ is 6.49, and 1/ε∞ − 1/ε₀, as a mean over directions, is 0.254. The longitudinal polar modes that screen most lie between 11 and 75 meV. One mean stands for them only roughly.", "Electrons, at Γ: the conductivity mass is 2.2, and α uses ⟨√m⟩² = 2.9. Summed over the polar modes, α is 8.92, and with a mean phonon of 38 meV the length √(ħ/2mω) is 5.9 Å. The polaron is bound by 435 meV, and its mass is 500. With the band's anisotropy, the coupling is taken to add to the polaron's mass as α = 11.47 would in a round band. By direction and band, the masses run from about 1.3 to 28 or more, so one mass stands for them only roughly. The polaron's binding and mass count as no value, since so strongly coupled a carrier may well trap itself and hop, which a large polaron's model doesn't describe. Another valley, 0.13 eV further from the gap, is left out.", "Holes, at the zone-boundary point k = (0, 0.5, 0): the conductivity mass is 6.7, and α uses ⟨√m⟩² = 8.3. Summed over the polar modes, α is 13.66, and with a mean phonon of 42 meV the length √(ħ/2mω) is 3.3 Å. The polaron is bound by 955 meV, and its mass is 13000. With the band's anisotropy, the coupling is taken to add to the polaron's mass as α = 18.26 would in a round band. By direction and band, the masses run from about 3.2 to 21 or more, so one mass stands for them only roughly. The polaron's binding and mass are unsure, since so strongly coupled a carrier may well trap itself and hop, which a large polaron's model doesn't describe. None of these numbers for the holes counts as a value, since in r²SCAN another valley, or a flat stretch of the band, lies within 0.05 eV of their edge, and the model leaves that out."]}, "run_times": {"this_property": ["r²SCAN DFPT Γ-point phonons, permittivity and Born charges with their ground state (7 atoms, 140 k-points, 192-point k-mesh for the field's response in a reduced basis): 2.9 min on 16 vCPUs (Intel Xeon).", "r²SCAN single point with band energies, 8 runs (7 atoms, 80 k-points): from 4 s (bands at 22 k-points) to 9 s (bands at 189 k-points) on 4 vCPUs (Intel Xeon), summing to 48 s.", "Together these used 49 vCPU-minutes."]}}